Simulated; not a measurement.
{"material": "amorphous Hf₆₇Ga₂₇Zr₆ oxide", "nominal_atomic_percent": {"Ga": 9.42, "Hf": 23.39, "O": 65.1, "Zr": 2.09}, "how_its_cells_were_made": "The learned potential PET-MAD-S 1.6 cooled 6 melts of about 102 atoms (starting temperature 4100 to 4500 K) at 90 to 98 K/ps, with its pressure corrected to DFT's, to 45% of their starting temperature, and then to 300 K in a few ps. VASP, in r²SCAN+rVV10 without spin, then relaxed each glass's atoms and volume at 0 K. Springs kept the hot anions from pairing. So fast a quench leaves more disorder than a real glass has, and the composition may really crystallise or unmix.", "cell": "Number 6 of 6. One cell's values scatter about the glass's.", "atoms_in_the_cell": {"Ga": 10, "Hf": 24, "O": 67, "Zr": 2}, "structure": {"method": "A learned potential's quench, last relaxed in r²SCAN+rVV10 by our DFT code.", "cubic_cell_side_angstrom": 10.865, "positions_angstrom": {"Ga": [[4.75, 4.44, 4.93], [5.7, 6.85, 10.45], [7.32, 9.61, 0.47], [6.96, 3.94, 10.47], [3.27, 8.96, 9.62], [9.2, 9.14, 7.78], [10.49, 6.36, 3.21], [2.76, 3.7, 10.34], [5.1, 10.5, 2.53], [3.47, 3.05, 2.76]], "Hf": [[10.25, 0.97, 3.14], [5.68, 7.48, 2.86], [4.72, 8.91, 6.21], [10.37, 3.31, 9.29], [4.99, 1.2, 10.37], [1.2, 6.2, 9.63], [7.62, 0.03, 5.37], [8.02, 4.92, 2.39], [8.78, 6.79, 9.9], [7.28, 6.91, 5.36], [2.31, 0.6, 4.66], [7.76, 3.32, 6.12], [1.97, 5.75, 5.34], [9.98, 5.67, 6.87], [3.09, 5.87, 1.96], [2.1, 0.9, 8.53], [8.26, 0.94, 8.92], [6.74, 2.16, 3.0], [10.11, 8.81, 4.76], [10.6, 9.57, 0.25], [0.08, 2.31, 6.39], [2.25, 0.3, 1.08], [1.9, 8.59, 3.21], [1.73, 8.53, 7.02]], "O": [[0.23, 0.54, 1.36], [7.67, 3.9, 4.1], [4.12, 1.3, 8.41], [8.91, 9.84, 1.24], [2.37, 1.65, 2.68], [8.7, 1.95, 2.62], [0.61, 1.91, 4.48], [5.08, 3.2, 3.57], [0.49, 4.48, 5.69], [10.69, 9.24, 6.72], [1.48, 6.31, 3.22], [3.5, 4.91, 6.33], [9.94, 4.9, 2.4], [1.23, 7.77, 5.11], [9.67, 6.69, 4.99], [5.91, 9.11, 1.62], [3.68, 1.81, 5.41], [3.82, 10.27, 10.77], [5.13, 1.25, 1.57], [3.65, 7.54, 3.04], [5.71, 3.85, 6.5], [7.09, 2.04, 7.73], [0.97, 6.48, 7.33], [7.97, 5.36, 6.41], [2.13, 6.55, 0.47], [6.55, 0.14, 3.5], [9.33, 9.85, 9.5], [10.58, 8.15, 2.88], [9.16, 10.48, 4.11], [10.42, 7.49, 10.66], [6.78, 0.18, 10.24], [7.2, 7.98, 10.41], [8.49, 2.84, 9.96], [9.59, 3.69, 7.32], [6.84, 3.56, 1.48], [8.11, 10.53, 7.34], [1.57, 9.2, 1.28], [5.92, 7.27, 6.86], [8.17, 8.73, 5.54], [8.95, 7.33, 7.92], [1.28, 2.79, 8.18], [0.79, 10.19, 3.96], [10.13, 5.38, 9.03], [5.1, 6.32, 1.24], [1.4, 0.7, 6.6], [5.63, 5.98, 4.4], [6.18, 5.48, 9.28], [6.65, 1.85, 5.17], [3.31, 10.27, 2.88], [0.94, 4.15, 10.46], [4.47, 7.58, 9.31], [2.83, 1.84, 10.52], [3.06, 5.13, 9.14], [10.14, 1.43, 8.44], [3.06, 4.62, 3.83], [1.7, 8.1, 9.11], [5.69, 10.64, 6.42], [3.38, 7.33, 6.73], [8.08, 5.41, 0.27], [5.73, 8.6, 4.53], [3.12, 9.83, 7.93], [2.98, 9.58, 5.36], [1.22, 10.7, 9.98], [3.38, 4.02, 1.2], [7.61, 6.8, 3.11], [5.44, 3.02, 10.04], [9.1, 1.71, 5.73]], "Zr": [[5.16, 1.76, 6.74], [4.58, 5.87, 7.83]]}}, "density": {"method": "The volume that VASP's r²SCAN+rVV10 gave after the learned potential's quench.", "known_error": "It was 4% from the measured density (root mean square) in 45 oxide glasses and dense films.", "g_per_cm3": 8.07}, "thermal_conductivity": {"method": "Calculated by the harmonic theory of Allen and Feldman, in r²SCAN+rVV10 without spin, by our plane-wave PAW DFT code. That relaxed the cell's atoms again at its volume, to 0.003 eV/Å, and found its force constants by perturbation theory, at 500 eV and Γ. They were interpolated to 4×4×4 wavevectors, with the long-ranged forces of the Born charges. A mode's diffusivity sums its couplings to the others by the heat flux, and we gave that sum's delta function a Gaussian's standard deviation of 1.1 meV, which is four spacings of the lower half of the modes. The modes have Bose–Einstein statistics, and the structure is frozen at every temperature. Anharmonicity, the long free paths of sound waves, any electrons' heat and a film's interfaces are left out.", "known_error": "It usually reads low, and it failed its check on films. For about 55 bulk oxide glasses at room temperature, it gave a median 0.8 of the measured value, and 0.65 to 1.1 for eight in ten. About a quarter of those were measured as diffusivities, which we multiplied by our own heat capacities. For 19 oxide and nitride films the median was 0.8 too, but that range was 0.5 to 1.6, and it predicted the changes between one laboratory's films no better than assuming none. In–Zn and In–Ga–Zn oxides read 0.45 to 0.75, and no oxide of Hf or Zr could be checked. Other temperatures are nearly unchecked, and the cold values can be much lower still, as Si₃N₄'s was at 100 K.", "at_300_k_w_per_m_k": 0.771, "along_x_y_and_z_at_300_k_w_per_m_k": [0.843, 0.762, 0.709], "by_temperature_w_per_m_k": {"100 K": 0.385, "150 K": 0.527, "200 K": 0.634, "250 K": 0.714, "300 K": 0.771, "400 K": 0.845, "500 K": 0.886, "600 K": 0.911}}, "dielectric_response": {"method": "Perturbation theory in r²SCAN+rVV10 by our DFT code, on a shifted 2×2×2 mesh, with the ions' part from the harmonic modes at Γ. One soft mode can dominate that part in a cell.", "known_error": "These weren't themselves checked against measurements. In 356 oxide cells both constants were a median 2% above those of a method in VASP, whose static constant erred by about 25% against measured oxides. That one was 1.6 to 1.8 times too high for five of nine films with much La or Zr, and only 0.4 to 0.6 of the four highest measured constants, those of Nb₂O₅, SrTa₂O₆, LaLuO₃ and a bismuth borate.", "electronic_dielectric_constant": 4.11, "static_dielectric_constant": 17.6, "mean_born_charges_e": {"Ga": 3.1, "Hf": 4.87, "O": -2.37, "Zr": 5.32}}, "run_times": ["r²SCAN+rVV10 relaxation, perturbation theory with a field and Allen–Feldman sums in our DFT code (103 atoms): 924 s on 16 vCPUs (AMD EPYC)."]}